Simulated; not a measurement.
{"formula": "BaMn3(CO3)4", "space_group": "R32", "property": "altermagnetism and spin splitting", "method": {"name": "r²SCAN+U (U = 1.7 eV on Mn)", "program": "dft", "known_error": "Its classing of a given order agreed with a second analysis for all 137 antiferromagnets in our tests, so it is as sure as the calculated order and structure."}, "notes": ["These values belong to the calculated collinear order, which may well not be the real one, and another order would have others.", "The remaining notes are on the crystal's structure and ground state.", "In our tests on oxides of divalent Mn or Ni, the gap in r²SCAN with a U was mostly too narrow, by up to 1.8 eV.", "r²SCAN+U can choose the wrong magnetic order, or give one to a crystal that really has none."], "values": {"is_altermagnet": false, "largest_spin_moment_within_a_sphere_μB": 4.24}, "structure": {"cell": {"a": 9.888, "c": 8.388}, "sites": [["Ba", "3a", 0, 0, 0], ["Mn", "9d", 0.5433, 0, 0], ["C", "3b", 0, 0, 0.5], ["C", "9e", 0.4539, 0, 0.5], ["O", "9e", 0.5857, 0, 0.5], ["O", "9e", 0.8693, 0, 0.5], ["O", "18f", 0.0059, 0.2116, 0.1933]], "relaxed_in": "r²SCAN+U (U = 1.7 eV on Mn)", "starting_structure": "a calculated one from the Alexandria database"}, "ground_state": {"method": "r²SCAN+U", "program": "dft", "energy_above_hull_meV_per_atom": 34, "magnetic_order": "antiferromagnetic"}, "notes_on_the_results": {"notes": ["In the calculated order, spins are parallel out to 3.50 Å, and opposed in 2/3 of the Mn–Mn pairs at 4.56 Å and in 2/3 at 5.00 Å. The real crystal's pattern can be another.", "It isn't an altermagnet, since a translation takes one spin's atoms to the other's, which makes the two spins' bands the same at every k-point. None of the orders that were searched is one."]}}